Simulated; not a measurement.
{"formula": "Ti3WNi2", "space_group": "P4/mmm", "property": "orbital make-up of the electronic states", "method": {"name": "r²SCAN, with Löwdin's projections of the states", "program": "our DFT code", "known_error": "In our tests on 61 crystals, our DFT code and VASP agreed within 0.05 eV on a centre and 1 point on a share nine times in ten, but another choice of orbitals often changes a share by 10 to 60% of itself, and typically moves a centre by 0.1 eV, or by 0.3 for an early metal's d and 0.7 for a metal's p."}, "notes": ["Our DFT code projects the states on free atoms' orbitals, made orthogonal by Löwdin's method, and our own script averages over energy, so counts and shares are approximate.", "A shell's centre is the mean energy of the middle 80% of its filled states, over all its element's atoms, and its marks are the means around their 10% and 90% points. Its count includes its share of the bonds, so a formally empty shell has one too.", "Energies are from the Fermi level, and states are counted down to −12 eV, or −17 for Ti 3d and W 5d. A shell may have gaps between its marks, so its centre is a mean and needn't be a level. Weight in a distant band can pull a mark far out, and the centre too.", "Densities of states are of both spins, and are converged to about 5%, except beside narrow peaks and in dips. Those at the Fermi level are averaged over about 0.1 eV, so beside a steep edge they take in its tail.", "The rest of the states lies in shells that aren't named, such as most elements' outer s, or in no orbital, as between the atoms. Most metals' empty p shells aren't projected on, so their neighbours' counts and shares take in part of that weight.", "These states are calculated without spin–orbit coupling, which would split W 5d."], "values": {"filled_shells": {"Ti 3d": {"electrons_per_atom": 2.9, "centre_eV": -2.06, "lower_mark_eV": -4.0, "upper_mark_eV": -0.3}, "W 5d": {"electrons_per_atom": 5.2, "centre_eV": -2.02, "lower_mark_eV": -3.8, "upper_mark_eV": -0.6}, "Ni 3d": {"electrons_per_atom": 8.8, "centre_eV": -2.48, "lower_mark_eV": -3.5, "upper_mark_eV": -1.3}}, "states_at_the_fermi_level_per_eV_per_atom": 1.06, "mean_states_per_eV_per_atom_in_ranges_from_the_fermi_level": {"−1.5 to 0 eV": 0.93, "−0.3 to 0 eV": 0.9, "0 to 0.3 eV": 1.23, "0 to 1.5 eV": 1.05}, "shares_at_the_fermi_level_percent": {"Ti 3d": 54, "Ni 3d": 22, "W 5d": 10, "the rest": 13}, "states_at_the_fermi_level_per_eV_per_atom_of_its_element": {"Ti 3d": 1.14, "W 5d": 0.65, "Ni 3d": 0.71}}, "structure": {"cell": {"a": 3.106, "c": 8.874}, "sites": [["Ti", "1a", 0, 0, 0], ["Ti", "2g", 0, 0, 0.3272], ["W", "1d", 0.5, 0.5, 0.5], ["Ni", "2h", 0.5, 0.5, 0.1528]], "relaxed_in": "r²SCAN", "starting_structure": "a calculated one from the Alexandria database"}, "ground_state": {"method": "r²SCAN", "program": "our DFT code", "energy_above_hull_meV_per_atom": 67, "magnetic_order": "none"}, "notes_on_the_results": {"notes": ["Within 1.5 eV of the Fermi level the density of states, per eV and atom and averaged over about 0.1 eV, is highest (1.34) at +0.55 eV. Within 1.5 eV of the Fermi level it is lowest (0.74) at −0.60 eV."]}, "run_times": {"this_property": ["Our DFT code, r²SCAN single point with density of states (6 atoms, 484 k-points, 3,528-point k-mesh for the density of states): 38 s on 4 vCPUs (AMD EPYC)."]}}